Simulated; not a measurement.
{"material": "amorphous In₇₇Ga₁₇Sn₆ oxide", "nominal_atomic_percent": {"Ga": 6.72, "In": 30.43, "O": 60.47, "Sn": 2.37}, "how_its_cells_were_made": "The learned potential PET-MAD-S 1.6 cooled 6 melts of about 101 atoms (starting temperature 2900 to 3700 K) at 64 to 250 K/ps, with its pressure corrected to DFT's, to 45% of their starting temperature, and then to 300 K in a few ps. VASP, in r²SCAN+rVV10 without spin, then relaxed each glass's atoms and volume at 0 K. Springs kept the hot anions from pairing. So fast a quench leaves more disorder than a real glass has, and the composition may really crystallise or unmix.", "cell": "Number 2 of 6. One cell's values scatter about the glass's.", "atoms_in_the_cell": {"Ga": 6, "In": 30, "O": 60, "Sn": 3}, "structure": {"method": "A learned potential's quench, last relaxed in r²SCAN+rVV10 by our DFT code.", "cubic_cell_side_angstrom": 10.796, "positions_angstrom": {"Ga": [[9.01, 1.89, 4.66], [0.26, 9.54, 1.21], [10.28, 7.32, 6.82], [5.15, 5.36, 7.75], [8.66, 0.84, 1.6], [6.27, 7.63, 5.36]], "In": [[8.23, 10.23, 6.78], [2.83, 2.27, 8.44], [8.54, 8.27, 3.61], [5.81, 1.44, 10.7], [10.44, 2.07, 7.68], [6.27, 0.45, 4.3], [4.26, 3.64, 5.16], [7.79, 6.77, 8.52], [8.12, 3.86, 10.19], [0.15, 2.44, 0.27], [2.19, 5.42, 8.27], [5.65, 9.18, 0.95], [2.78, 7.57, 10.74], [9.4, 4.25, 2.52], [3.27, 0.06, 6.27], [3.18, 9.73, 3.29], [7.55, 6.78, 1.01], [0.31, 9.77, 5.06], [6.18, 2.08, 7.43], [1.86, 4.56, 2.38], [8.33, 9.74, 9.73], [2.95, 7.29, 5.8], [5.15, 8.67, 8.47], [0.74, 4.27, 5.59], [6.28, 3.58, 2.65], [4.77, 4.97, 10.62], [1.46, 1.65, 3.25], [0.55, 7.17, 3.43], [0.67, 10.03, 8.61], [8.01, 4.8, 5.68]], "O": [[0.13, 4.72, 1.02], [9.68, 3.18, 6.04], [10.34, 9.35, 3.0], [6.13, 4.1, 6.56], [1.87, 2.69, 1.54], [4.16, 9.18, 10.24], [9.41, 6.73, 2.13], [1.36, 3.55, 7.53], [7.06, 8.47, 2.22], [8.9, 8.43, 7.84], [1.91, 8.49, 4.44], [4.2, 0.98, 9.45], [0.66, 8.81, 7.0], [7.03, 2.32, 9.25], [8.84, 5.96, 10.19], [10.02, 7.81, 5.04], [6.88, 8.14, 10.05], [3.83, 4.07, 8.91], [9.1, 5.84, 7.12], [5.51, 6.5, 1.11], [10.23, 0.39, 0.79], [5.3, 2.24, 3.92], [7.23, 9.25, 5.13], [1.11, 6.21, 6.53], [4.94, 4.86, 3.55], [4.62, 0.26, 1.34], [8.86, 2.6, 1.04], [8.05, 0.75, 3.31], [3.99, 6.66, 9.04], [6.45, 5.18, 9.18], [3.6, 8.95, 7.07], [0.03, 5.12, 3.83], [4.67, 7.53, 4.52], [1.16, 6.6, 9.63], [1.95, 0.28, 4.64], [8.0, 3.53, 4.01], [3.7, 5.38, 6.51], [10.33, 2.32, 3.37], [3.85, 8.34, 1.92], [9.96, 3.18, 9.36], [4.55, 10.3, 4.69], [7.48, 6.51, 4.55], [1.11, 7.69, 1.41], [2.48, 6.12, 3.63], [4.2, 1.95, 6.71], [6.06, 7.1, 7.17], [7.61, 4.72, 1.43], [1.58, 0.75, 7.43], [1.9, 10.63, 1.87], [2.26, 3.35, 4.41], [1.62, 1.41, 9.98], [5.39, 3.23, 0.79], [7.37, 1.29, 5.95], [9.59, 0.23, 8.5], [1.6, 9.48, 10.34], [6.63, 10.26, 8.21], [9.83, 8.6, 10.77], [3.13, 5.65, 1.04], [9.8, 0.44, 5.7], [7.32, 0.04, 0.49]], "Sn": [[4.27, 6.53, 2.75], [2.97, 0.14, 0.09], [10.53, 6.63, 0.28]]}}, "density": {"method": "The volume that VASP's r²SCAN+rVV10 gave after the learned potential's quench.", "known_error": "It was 4% from the measured density (root mean square) in 45 oxide glasses and dense films.", "g_per_cm3": 6.83}, "thermal_conductivity": {"method": "Calculated by the harmonic theory of Allen and Feldman, in r²SCAN+rVV10 without spin, by our plane-wave PAW DFT code. That relaxed the cell's atoms again at its volume, to 0.003 eV/Å, and found its force constants by perturbation theory, at 500 eV and Γ. They were interpolated to 4×4×4 wavevectors, with the long-ranged forces of the Born charges. A mode's diffusivity sums its couplings to the others by the heat flux, and we gave that sum's delta function a Gaussian's standard deviation of 1 meV, which is four spacings of the lower half of the modes. The modes have Bose–Einstein statistics, and the structure is frozen at every temperature. Anharmonicity, the long free paths of sound waves, any electrons' heat and a film's interfaces are left out.", "known_error": "It usually reads low, and it failed its check on films. For about 55 bulk oxide glasses at room temperature, it gave a median 0.8 of the measured value, and 0.65 to 1.1 for eight in ten. About a quarter of those were measured as diffusivities, which we multiplied by our own heat capacities. For 19 oxide and nitride films the median was 0.8 too, but that range was 0.5 to 1.6, and it predicted the changes between one laboratory's films no better than assuming none. In–Zn and In–Ga–Zn oxides read 0.45 to 0.75, and no oxide of Hf or Zr could be checked. Other temperatures are nearly unchecked, and the cold values can be much lower still, as Si₃N₄'s was at 100 K.", "at_300_k_w_per_m_k": 0.838, "along_x_y_and_z_at_300_k_w_per_m_k": [0.863, 0.844, 0.807], "by_temperature_w_per_m_k": {"100 K": 0.455, "150 K": 0.608, "200 K": 0.715, "250 K": 0.788, "300 K": 0.838, "400 K": 0.897, "500 K": 0.928, "600 K": 0.947}}, "dielectric_response": {"method": "Perturbation theory in r²SCAN+rVV10 by our DFT code, on a shifted 2×2×2 mesh, with the ions' part from the harmonic modes at Γ. One soft mode can dominate that part in a cell.", "known_error": "These weren't themselves checked against measurements. In 356 oxide cells both constants were a median 2% above those of a method in VASP, whose static constant erred by about 25% against measured oxides. That one was 1.6 to 1.8 times too high for five of nine films with much La or Zr, and only 0.4 to 0.6 of the four highest measured constants, those of Nb₂O₅, SrTa₂O₆, LaLuO₃ and a bismuth borate.", "electronic_dielectric_constant": 4.42, "static_dielectric_constant": 17.1, "mean_born_charges_e": {"Ga": 3.11, "In": 3.29, "O": -2.16, "Sn": 4.04}}, "notes_on_the_results": {"remarks": ["2 of the 6 melts showed Bragg peaks at first, and ended amorphous only when cooled again, faster."]}, "run_times": ["r²SCAN+rVV10 relaxation, perturbation theory with a field and Allen–Feldman sums in our DFT code (99 atoms): 706 s on 16 vCPUs (AMD EPYC)."]}